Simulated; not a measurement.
{"formula": "Ta2MnPd8", "space_group": "C2/m", "property": "electric field gradients and quadrupole couplings", "method": {"name": "r²SCAN", "program": "our DFT code", "known_error": "In our tests on 74 crystals, none a known magnet or with a U, 83 quadrupole couplings lay typically 10% from the measured ones, but small ones can be far off, and in four salts with nearly degenerate d orbitals Fe's Mössbauer splittings were mostly 1.6 to 3 times too large."}, "notes": ["The gradients are for atoms at rest. Vzz is the tensor's principal value of largest size. A coupling is the size of eQVzz/h, for the isotope's tabulated quadrupole moment Q (Stone, IAEA, INDC(NDS)-0833, 2021). A site's number counts its element's sites in the structure's order.", "Spin–orbit coupling is left out, which can move the gradients at and beside Ta. In our tests it moved some heavy elements' by next to nothing, and Bi's in Bi₂Se₃ by over half.", "The gradients are those of the magnetic state, whose order, uneven filling of the orbitals or slight distortion can give a site a gradient or an asymmetry that the structure's symmetry forbids. Where it makes a site's atoms differ, the largest is given. An NQR line leaves out the hyperfine field of that order, which would split it.", "The remaining notes are on the crystal's structure and ground state.", "r²SCAN can give a metal moments that are too large, or that the real one lacks, and can choose the wrong order."], "caution": "Some of these results are doubtful; see the notes after them.", "values": {"sites": {"Ta": {"Vzz_1e21_V_per_m2": -2.16, "asymmetry": 0.72, "isotope": "181Ta", "quadrupole_coupling_size_MHz": 166, "highest_NQR_line_MHz": 33.5}, "Mn": {"Vzz_1e21_V_per_m2": -1.96, "asymmetry": 0.43, "Vzz_axis": "at 25° to its shortest bond (to Pd)", "isotope": "55Mn", "quadrupole_coupling_size_MHz": 15.6, "highest_NQR_line_MHz": 4.53}, "Pd1": {"Vzz_1e21_V_per_m2": -3.01, "asymmetry": 0.14, "isotope": "105Pd", "quadrupole_coupling_size_MHz": 48.0, "highest_NQR_line_MHz": 14.3}, "Pd2": {"Vzz_1e21_V_per_m2": 2.87, "asymmetry": 0.71, "isotope": "105Pd", "quadrupole_coupling_size_MHz": 45.8, "highest_NQR_line_MHz": 12.7}, "Pd3": {"Vzz_1e21_V_per_m2": -6.72, "asymmetry": 0.5, "isotope": "105Pd", "quadrupole_coupling_size_MHz": 107, "highest_NQR_line_MHz": 30.8}, "Pd4": {"Vzz_1e21_V_per_m2": 6.59, "asymmetry": 0.21, "isotope": "105Pd", "quadrupole_coupling_size_MHz": 105, "highest_NQR_line_MHz": 31.3}}}, "structure": {"cell": {"a": 13.978, "b": 3.973, "c": 6.397, "beta": 107.21}, "sites": [["Ta", "4i", 0.2792, 0, 0.3388], ["Mn", "2a", 0, 0, 0], ["Pd", "4i", 0.0998, 0, 0.4566], ["Pd", "4i", 0.1797, 0, 0.9131], ["Pd", "4i", 0.3557, 0, 0.8027], ["Pd", "4i", 0.4568, 0, 0.2712]], "relaxed_in": "r²SCAN", "starting_structure": "a calculated one from the Alexandria database"}, "ground_state": {"method": "r²SCAN", "program": "our DFT code", "energy_above_hull_meV_per_atom": 93, "magnetic_order": "antiferromagnetic"}, "notes_on_the_results": {"notes": ["By Löwdin's projections, Mn's d orbitals hold 5.39 electrons, and dxy + dx²−y² − (dxz + dyz)/2 − dz² is −0.03, with z along the axis of Vzz. These counts move charge from anions to cations, so they compare only between sites with like neighbours, and to about 0.03 electron. A positive imbalance makes Vzz more positive, but uneven p orbitals, which aren't counted, often outweigh it.", "The gradient at Pd1, Pd2, Pd3 and Pd4 is what is left of large parts that cancel. In our repeats of gradients over 0.3 × 10²¹ V/m² that passed our other checks, our DFT code's and VASP's sizes differed by over a quarter at 3 of 36 sites of Pd and 12 of 55 of Pt.", "At Ta, Pd1, Pd2, Pd3 and Pd4, a coarser mesh of k-points may change the gradient by up to a quarter, or by 0.04 × 10²¹ V/m² where it is small."]}, "run_times": {"this_property": ["Our DFT code, r²SCAN single point with electric field gradients, 2 runs (22 atoms, spin-polarised): 90 s (320 k-points) and 2.9 min (576 k-points) on 16 vCPUs (Intel Xeon).", "Our DFT code, r²SCAN single point (22 atoms, 320 k-points, spin-polarised): 2.4 min on 16 vCPUs (Intel Xeon).", "Together these used 1.8 vCPU-hours."]}}